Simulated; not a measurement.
{"formula": "C18H14FN3O2S2", "space_group": "P-1", "property": "orbital make-up of the electronic states", "method": {"name": "r²SCAN+rVV10, with Löwdin's projections of the states", "program": "our DFT code", "known_error": "In our tests on 61 crystals, our DFT code and VASP agreed within 0.05 eV on a centre and 1 point on a share nine times in ten, but another choice of orbitals often changes a share by 10 to 60% of itself, and typically moves a centre by 0.1 eV, or by 0.3 for an early metal's d and 0.7 for a metal's p."}, "notes": ["Our DFT code projects the states on free atoms' orbitals, made orthogonal by Löwdin's method, and our own script averages over energy, so counts and shares are approximate.", "A shell's centre is the mean energy of the middle 80% of its filled states, over all its element's atoms, and its marks are the means around their 10% and 90% points. Its count includes its share of the bonds, so a formally empty shell has one too.", "Energies are from the valence-band top, and states are counted down to −12 eV. A shell may have gaps between its marks, so its centre is a mean and needn't be a level. Weight in a distant band can pull a mark far out, and the centre too.", "The shares of the highest filled and the lowest empty state are means over any states that are degenerate with them. Those within 0.3 eV can differ, since a flatter band nearby can outweigh that state.", "The rest of the states lies in shells that aren't named, such as most elements' outer s, or in no orbital, as between the atoms.", "The remaining notes are on the crystal's structure and ground state.", "In a crystal of molecules, the gap in r²SCAN+rVV10 was typically 35 to 45% narrower than by G₀W₀ in our tests."], "caution": "Some of these results are doubtful; see the notes after them.", "values": {"filled_shells": {"C 2p": {"electrons_per_atom": 2.7, "centre_eV": -5.45, "lower_mark_eV": -9.8, "upper_mark_eV": -1.4}, "H 1s": {"electrons_per_atom": 0.7, "centre_eV": -6.08, "lower_mark_eV": -9.9, "upper_mark_eV": -3.3}, "O 2p": {"electrons_per_atom": 4.4, "centre_eV": -4.6, "lower_mark_eV": -8.0, "upper_mark_eV": -1.4}, "N 2p": {"electrons_per_atom": 3.2, "centre_eV": -4.64, "lower_mark_eV": -10.2, "upper_mark_eV": -1.0}, "S 3p": {"electrons_per_atom": 3.9, "centre_eV": -3.31, "lower_mark_eV": -7.3, "upper_mark_eV": -0.4}, "F 2p": {"electrons_per_atom": 5.3, "centre_eV": -6.06, "lower_mark_eV": -9.2, "upper_mark_eV": -3.3}}, "shares_within_0.3_eV_of_the_valence_band_top_percent": {"C 2p": 45, "S 3p": 32, "N 2p": 13, "O 2p": 5, "H 1s": 2, "F 2p": 2, "the rest": 1}, "shares_within_0.3_eV_of_the_conduction_band_bottom_percent": {"C 2p": 63, "S 3p": 13, "N 2p": 9, "O 2p": 7, "H 1s": 2, "F 2p": 1, "the rest": 5}, "shares_of_the_highest_filled_state_percent": {"C 2p": 51, "S 3p": 21, "N 2p": 19, "O 2p": 4, "H 1s": 2, "F 2p": 2, "the rest": 1}, "shares_of_the_lowest_empty_state_percent": {"C 2p": 64, "S 3p": 12, "N 2p": 10, "O 2p": 7, "H 1s": 2, "F 2p": 1, "the rest": 5}}, "structure": {"cell": {"a": 6.354, "b": 8.448, "c": 16.503, "alpha": 75.74, "beta": 81.62, "gamma": 70.24}, "sites": [["C", "2i", -0.0059, 0.2428, 0.2453], ["C", "2i", 0.0331, 0.0069, 0.6497], ["C", "2i", 0.0223, 0.1509, 0.9149], ["C", "2i", 0.0533, 0.0485, 0.8576], ["C", "2i", 0.1307, 0.6269, 0.8257], ["C", "2i", 0.1457, 0.7895, 0.4667], ["C", "2i", 0.1976, 0.2043, 0.9282], ["C", "2i", 0.234, 0.5335, 0.5815], ["C", "2i", 0.2584, -0.0009, 0.8115], ["C", "2i", 0.2851, 0.6798, 0.5344], ["C", "2i", 0.3082, 0.8712, 0.7563], ["C", "2i", 0.3368, 0.3362, 0.011], ["C", "2i", 0.3684, 0.4221, 0.6442], ["C", "2i", 0.4012, 0.1604, 0.8807], ["C", "2i", 0.3898, 0.3978, 0.3864], ["C", "2i", 0.4286, 0.0591, 0.8226], ["C", "2i", 0.4446, 0.5419, 0.3417], ["C", "2i", 0.4739, 0.7129, 0.5514], ["H", "2i", 0.0393, 0.65, 0.8853], ["H", "2i", 0.0839, 0.9942, 0.1504], ["H", "2i", 0.0941, 0.5029, 0.5665], ["H", "2i", 0.1351, 0.812, 0.048], ["H", "2i", 0.1414, 0.4989, 0.8192], ["H", "2i", 0.2438, 0.3736, 0.3724], ["H", "2i", 0.269, 0.4085, 0.0601], ["H", "2i", 0.3326, 0.3064, 0.6791], ["H", "2i", 0.4396, 0.8872, 0.7078], ["H", "2i", 0.4086, 0.4146, 0.9588], ["H", "2i", 0.4139, 0.9743, 0.2147], ["H", "2i", 0.4664, 0.2166, 0.0355], ["H", "2i", 0.4634, 0.794, 0.1128], ["H", "2i", 0.4804, 0.1764, 0.4853], ["O", "2i", 0.1531, 0.3012, 0.987], ["O", "2i", 0.1704, 0.2407, 0.2673], ["N", "2i", 0.0372, 0.2329, 0.5489], ["N", "2i", 0.1116, 0.8771, 0.7179], ["N", "2i", 0.1403, 0.1171, 0.6153], ["S", "2i", 0.208, 0.9629, 0.3973], ["S", "2i", 0.4068, 0.6479, 0.8167], ["F", "2i", 0.3069, 0.6544, 0.2836]], "relaxed_in": "r²SCAN+rVV10", "starting_structure": "a measured one from the Crystallography Open Database"}, "ground_state": {"method": "r²SCAN+rVV10", "program": "our DFT code", "energy_above_hull_meV_per_atom": 284, "magnetic_order": "none"}, "notes_on_the_results": {"notes": ["What a shell has below the lowest energy that is counted, as in the 2s bands of N, O and F, is left out, so its count can be short. That limit may run through a band here, so the marks and centres of N 2p may depend on it.", "The remaining notes are on the crystal's structure and ground state.", "Its volume ends 7% smaller than in the measured structure from which it began. The calculation leaves out thermal and zero-point expansion."]}, "run_times": {"this_property": ["Our DFT code, r²SCAN+rVV10 single point with density of states (80 atoms, 60 k-points, 280-point k-mesh for the density of states): 9.4 min on 16 vCPUs (Intel Xeon)."]}}